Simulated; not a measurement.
{"formula": "LaLuO2", "space_group": "R-3m", "property": "optical response and colour of a metal", "method": {"name": "r²SCAN", "program": "dft", "known_error": "In our tests on 21 metals, its reflectance near 633 nm missed the measured one by 4 percentage points in the median, but by 19 to 28 in copper, TiN and AuAl₂, and in an earlier test by 38 in VN."}, "notes": ["The spectrum is that of independent particles, without local fields or spin–orbit coupling. The free electrons' damping isn't calculated, but taken as 0.1 eV. The transitions between bands are smeared by 0.1 eV, and their lifetimes, which would smooth peaks and dips, are left out.", "A reflectance is a flat surface's at normal incidence, and the colour is that of its mirror reflection in daylight. They and ε are means over polarisations. The film is free-standing and has that mean ε, and the sunlight is AM1.5G. The sphere is far smaller than the wavelength, and a value for a range is a mean over photon energy.", "r²SCAN misplaces the f levels of La, so the transitions from or to them are unreliable.", "The lowest plasmon is taken as the first energy at which ε₁ rises through zero with an ε₂ under 2, or under 5 if that zero is sharp. The strongest peak of energy loss can lie far higher. Over 8 eV ε₁ often grazes zero, so the plasmon can be many eV wide, and another zero could have counted. Its energy hasn't been tested against measurement."], "values": {"unscreened_plasma_energy_of_free_electrons_eV": 3.27, "least_unscreened_plasma_energy_over_polarisations_eV": 1.53, "polarisation_of_plasmon_and_onset": "across c", "lowest_plasmon_eV": 14.63, "interband_onset_eV": null, "reflectance_percent": {"450 nm": 49, "550 nm": 70, "633 nm": 73, "650 nm": 73}, "permittivity_at_633_nm": {"ε1": -12, "ε2": 12}, "interband_ε2": {"0.5 eV": 25, "0.75 eV": 37, "1 eV": 43, "1.25 eV": 33, "1.5 eV": 16, "2 eV": 10, "3 eV": 2.6, "5 eV": 1.6}, "plasmonic_quality_−ε1/ε2_at_633_nm": 0.97, "colour_CIELAB": {"L*": 87, "a*": -5, "b*": 18, "C*": 19}, "sunlight_absorbed_by_an_opaque_piece_percent": 38, "daylight_through_a_10_nm_film_percent": 48, "width_of_hyperbolic_range_eV": 0.23, "absorption_of_a_small_sphere_in_water_um2_per_um3": {"400 to 700 nm": 46, "700 to 1350 nm": 3.2}, "mean_interband_ε2_from_800_to_2500_nm": 32}, "structure": {"cell": {"a": 3.396, "c": 18.075}, "sites": [["La", "3a", 0, 0, 0], ["Lu", "3b", 0, 0, 0.5], ["O", "6c", 0, 0, 0.229]], "relaxed_in": "r²SCAN", "starting_structure": "a calculated one from the Alexandria database"}, "ground_state": {"method": "r²SCAN", "program": "dft", "energy_above_hull_meV_per_atom": 65, "magnetic_order": "none"}, "notes_on_the_results": {"notes": ["The free electrons' plasma energy is 3.27 eV (3.9 across c and 1.5 along c). The plasmon is given for light polarised across c, where the crystal conducts best. That polarisation's ε₁ first rises through zero at 0.55 eV, but with an ε₂ of 48 that is too damped to count as a plasmon. The lowest zero that is sharp, or has little loss, is the plasmon at 14.63 eV. By axis, the lowest plasmons are: none under 8 eV (a zero at 0.55 eV is too damped) across c and 2.99 eV (a zero at 0.37 eV is too damped) along c.", "Up to 8 eV, the mean ε₂ of the transitions between bands has local peaks of 44 at 1.0 eV and 3.2 at 3.4 eV. For light polarised across c, the ε₂ of the transitions between bands is already over 1 at 0.3 eV, the lowest energy that is looked at, so no onset is given. A clear window, in which it stays under 1 just above the plasmon, is looked for only where the plasmon lies under 5 eV.", "At 633 nm, by axis, ε is −12 + 7.4i across c and −11 + 21i along c. Depending on the polarisation, it reflects 76% across c and 66% along c, a contrast of 11 points by the unrounded values.", "Between 0.5 and 5 eV, a small sphere of it in water absorbs with its most prominent peak at 2.66 eV, where its cross-section for each volume is 94 μm² per μm³ and ε is −2.5 + 2.4i for the polarisation that absorbs most. The sphere's plasmon needs ε₁ near −3.5 and a small ε₂.", "From 1.33 eV to 1.56 eV the crystal is hyperbolic: ε₁ is negative for one polarisation and positive for another, and in both larger in size than ε₂. The loss matters least at 1.47 eV, where ε is −27 + 18i across c and 22 + 15i along c. Its lower end is set by the negative ε₁, and just beyond it ε is −34 + 36i across c. Its upper end is set by the positive ε₁, and just beyond it ε is 21 + 22i along c."]}, "run_times": {"this_property": ["r²SCAN single point with independent-particle optics (4 atoms, 1,323 k-points, 37 empty bands): 8.4 min on 4 vCPUs (AMD EPYC)."]}}